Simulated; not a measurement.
{"formula": "Mn2RhGe", "space_group": "F-43m", "property": "magnetic ground state among collinear orders", "method": {"name": "r²SCAN", "program": "dft", "known_error": "On metals of V to Ni other than oxides and halides in our tests, it told rightly whether a magnet has a net moment or is an antiferromagnet in 82 of 96, made strong magnets' net moments 14% too large on average, and gave moments to 13 of 22 that have no magnetic order. Its competing phases and elements may have used any of our builds. Put on one zero, their energies agreed within 0.13 meV per atom in nine of ten, but about one magnetic run in fifty ended in another state."}, "notes": ["The moments are spins alone, and a site's is that within a sphere whose radius is about 0.4 of its atom's shortest bond.", "A label such as Mn1 counts that element's sites, in the structure's order.", "Moments that are too large can reverse the polarisation's sign, as they do in iron.", "In our tests r²SCAN made most magnetic metals' net moments too large, a few by over half. A weak moment can be several times too large, and even a large one may not be real.", "r²SCAN's large moments on Mn made several metals' volumes over 5% too large in our tests."], "caution": "Some of these results are doubtful; see the notes after them.", "structure": {"cell": {"a": 6.07}, "sites": [["Mn", "4a", 0, 0, 0], ["Mn", "4c", 0.25, 0.25, 0.25], ["Rh", "4b", 0.5, 0.5, 0.5], ["Ge", "4d", 0.75, 0.75, 0.75]], "relaxed_in": "r²SCAN", "starting_structure": "a calculated one from the Open Quantum Materials Database"}, "values": {"magnetic_order": "ferrimagnetic", "kind_of_order_is_decided_in_this_method": false, "net_moment_μB_per_formula_unit": 0.31, "magnetisation_T": 0.065, "site_moments_μB": {"Mn1": -3.63, "Mn2": 3.81, "Rh": 0.03, "Ge": 0.05}, "spin_polarisation_at_fermi_level_percent": -28, "list_of_orders": [{"order": "the ground state's order (spins opposed in all of the Mn1–Mn2 pairs at 2.65 Å, none of the Mn2–Mn2 pairs at 4.33 Å and all of the Mn1–Mn2 pairs at 5.08 Å)", "energy_meV_per_magnetic_atom": -138}, {"order": "spins opposed in 3/4 of the Mn1–Mn2 pairs at 2.65 Å, half of the Mn2–Mn2 pairs at 4.33 Å and 1/4 of the Mn1–Mn2 pairs at 5.08 Å", "energy_meV_per_magnetic_atom": -134}, {"order": "spins opposed in 3/4 of the Mn1–Mn2 pairs at 2.65 Å, half of the Mn2–Mn2 pairs at 4.33 Å and 5/12 of the Mn1–Mn2 pairs at 5.08 Å", "energy_meV_per_magnetic_atom": -115}, {"order": "parallel spins", "energy_meV_per_magnetic_atom": 0}]}, "ground_state": {"method": "r²SCAN", "program": "dft", "energy_above_hull_meV_per_atom": 72}, "notes_on_the_results": {"notes": ["By their coarse meshes of k-points, the list's energies can be several meV off.", "The polarisation is averaged over about 0.1 eV, and is negative since it favours the minority spin.", "In a separate calculation of its elastic constants at 0 K, a strain lowered the structure's energy, so it came out mechanically unstable. These values are for it undistorted.", "The magnetic order is undecided, since the lowest states are too close to rank with confidence. One of them has opposed spins and no net moment, and the values are for another. Spins are opposed in all of the Mn1–Mn2 pairs at 2.63 Å.", "This is the lowest state found from ten collinear starts. The list's distances and energies, per Mn, are from rougher runs with fewer k-points, on the structure relaxed from parallel spins. With the two compared states relaxed and with the full k-points, this state lies 148 meV per Mn below parallel spins. The list leaves out further states, from −95 up."]}}